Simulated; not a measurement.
{"formula": "Mg2CdZnS4", "space_group": "I-42m", "property": "point defect", "of": {"defect": "Zn on Mg's site"}, "method": {"name": "r²SCAN supercell at one k-point, searched from several starting structures in PBEsol, corrected for its size, and set against HSE06's band edges", "program": "VASP 6.6.1, with our DFT code for the band edges and the permittivity, and pydefect 0.10.1 for the correction", "known_error": "This sort of defect wasn't checked systematically, but donors' levels deeper than 0.1 eV were 0.4 eV from measured ones on average, and anion vacancies' 0.6 eV; formation energies were 0.5 eV off for Schottky and Frenkel pairs, nearly all in halides, and a like calculation of neutral oxygen vacancies was 0.8 eV off."}, "notes": ["Charges from +2 to −2 were calculated, in a supercell of 48 atoms whose images lie 10.6 Å apart. There, at one mean-value k-point, away from Γ, VASP relaxed 16 defect structures with PBEsol, and then, with r²SCAN, the best at each charge that the defect held. A relaxation stops, often at its first step in the second functional, once it is predicted to gain under 4 meV more in the first or 8 meV in the second, and that gain is counted. One that runs out of steps may have up to 50 meV left. The size correction (after Kumagai and Oba) uses a static permittivity of 7.4 to 7.5 by axis.", "An electron that might trap itself beside it wasn't sought. Only the nearest neighbours are listed, so longer bonds may be left out. HSE06 often makes so wide a gap too narrow, by a few tenths of an eV or, in the widest, by over 2 eV, so levels may lie further from one edge or both than is given, and one just inside the true gap may be missed. The edges' error also passes into the formation energies of charged states, and of those with a shallow or localised carrier.", "The remaining notes are on the crystal's structure and ground state.", "The gap in r²SCAN is typically 20 to 30% too narrow, by our tests."], "values": {"host_band_gap_eV": 3.46, "stable_charges": [0], "transition_levels": [], "formation_energy_with_fermi_level_at_valence_band_top_eV": {"+2": 0.02, "0": 0.02}, "formation_energy_with_fermi_level_in_mid_gap_eV": 0.02, "growth_for_these_energies": {"favours_the_defect": "most", "chemical_potentials_from_elements_at_0_K_eV": {"Zn": -0.34, "Mg": -1.74}, "in_equilibrium_with": ["the phases into which the crystal would decompose, in its place", "solid MgS from the Materials Project", "solid ZnS from the Materials Project"]}}, "structure": {"cell": {"a": 5.669, "c": 11.184}, "sites": [["Mg", "4d", 0, 0.5, 0.25], ["Cd", "2a", 0, 0, 0], ["Zn", "2b", 0, 0, 0.5], ["S", "8i", 0.2348, 0.2348, 0.3748]], "relaxed_in": "r²SCAN", "starting_structure": "a calculated one from the Alexandria database"}, "ground_state": {"method": "r²SCAN", "program": "our DFT code", "energy_above_hull_meV_per_atom": 22, "magnetic_order": "none"}, "notes_on_the_results": {"notes": ["Aligned by the mean electrostatic potential, HSE06's valence-band top lies 0.44 eV below r²SCAN's, and its conduction-band bottom 0.12 eV above r²SCAN's, whose gap is 2.90 eV with the supercell's settings. Unless it is said below, a deep level stays put while those edges move, so its depth changes by that edge's shift.", "The defect is neutral at every Fermi level, with no level in the gap. No positive state was found to be stable in the gap (though +2 misses by under 0.01 eV).", "At a charge of 0, it has 4 S at 2.36 Å, where Mg had 4 S at 2.45 Å.", "At a charge of +2 it or the atoms near it can rearrange, but the best such structure that was found misses being stable by 0.00 eV where it comes nearest: it has 4 S at 2.23 to 2.45 Å, where Mg had 4 S at 2.45 Å, and lies 0.5 Å off the site, and one S atom has moved 1.1 Å off its site, and two S have formed a bond of 2.13 Å.", "These energies put the crystal 22 meV per atom above its competing phases of other formulas, which is within the functional's error, so it is taken as level with them, which narrows the chemical potentials' range or fixes them."]}, "run_times": {"this_property": ["Our DFT code, r²SCAN single point (8 atoms, 75 k-points): 8 s on 4 vCPUs (AMD EPYC).", "Our DFT code, HSE06 single point (8 atoms, 75 k-points): 28 s on 16 vCPUs (AMD EPYC).", "Our DFT code, r²SCAN single point with band energies (8 atoms, 5×5×5 k-mesh, bands at 4 k-points): 10 s on 4 vCPUs (AMD EPYC).", "Our DFT code, r²SCAN DFPT Γ-point phonons, permittivity and Born charges with their ground state (8 atoms, 75 k-points, further k-points of its own for the field's response): 15 s on 16 vCPUs (AMD EPYC).", "pydefect, finite-size charge corrections, 15 runs: 2 to 6 s each on 4 vCPUs (Intel Xeon), summing to 38 s.", "Its runs, timed or not, include those on the perfect crystal, and any on an element, but not those behind its hull of competing phases."]}}